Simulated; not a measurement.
{"title": "Surface group's replacement, on hydroxylated wurtzite ZnO(0001), with 5.6 bridging OH per nm²: MeSO₃H replaces a surface OH with O₃SMe, releasing H₂O", "sort": "surface group's replacement", "process": "Steps of this sort occur in a surface's treatment before or during atomic layer deposition. These molecules and this surface are one of many combinations that were calculated for comparison, and need not be a working process.", "equation": "OH* + MeSO₃H → O₃SMe* + H₂O", "notation": "A star marks what is bound to the surface.", "surface": "hydroxylated wurtzite ZnO(0001), with 5.6 bridging OH per nm²", "molecules": ["MeSO₃H, methanesulfonic acid", "H₂O, water"], "series": [{"series": "on several surfaces: MeSO₃H replaces a surface OH with O₃SMe, releasing H₂O", "what_changes": "the surface", "here": "hydroxylated wurtzite ZnO(0001), with 5.6 bridging OH per nm²"}, {"series": "on hydroxylated wurtzite ZnO(0001), with 5.6 bridging OH per nm²: HY replaces a surface OH with Y, releasing H₂O", "what_changes": "the molecule HY", "here": "MeSO₃H"}], "method": {"slab": "The slab was cut from the bulk crystal, with 4 bilayers, of which the lowest 2 are held. It has one OH for every two top Zn, at places that were sought with the learned potential PET-MAD and ranked in r²SCAN+rVV10. Its back has H on half of the O, which fills its bands. The cell has r²SCAN+rVV10's own lattice constants. The slab is undoped, so the field of the crystal's spontaneous polarisation isn't screened by carriers. For this record DFT relaxed all but the 54 held atoms of the slab's 114 (Zn₄₈H₁₂O₅₄), in a periodic cell of 11.17 by 11.17 Å at 120° (1.08 nm²) that is 30 Å high.", "dft": "Plane-wave PAW DFT in our DFT code, with a cutoff of 540 eV (around which the plane waves fade out), the Γ point alone, Gaussian smearing of 0.01 eV and a dipole correction. Each gas is one molecule in a box, at the same cutoff. Structures were converged on r²SCAN+rVV10's own forces, to 0.03 eV/Å unless a doubt says otherwise, by our optimiser, in which a learned potential only chooses the next point. Each energy is then a single point with a search for lower electronic states, magnetic ones included. The values in HSE06-D3(BJ), rev-vdW-DF2, RPBE and ωB97M-V are such single points on r²SCAN+rVV10's structures, and not those methods' own minima or saddles. RPBE has no dispersion term, so can put a state that dispersion binds, as it does a large adsorbed molecule, far too high.", "search": "Paths were searched with the potential PET-MAD (PET-MAD-S 1.6, learned from r²SCAN without spin), with D3(BJ) added. From 6 choices of reacting atoms it relaxed 224 poses with the bonds half made, tried to climb from 32 of them to saddles, and drove the bonds from 20 other starts, and found 13 paths, repeats included. The choices were of these sorts: in place of an OH bonded to three Zn, with the molecule's hydrogen going straight to the OH; in place of an OH bonded to three Zn, with the acid's other oxygen binding. A second learned potential made 178 further searches for saddles and relaxed 200 poses of the adsorbed gas. One of the lowest paths was then tried in DFT. A lower path, or another reaction altogether, may exist. Any barrier between the gas and the path's start wasn't searched for in DFT.", "zero_point_terms": "They are harmonic, from the vibrations of 19 atoms at and around the reacting bonds, with all the others held. Each is for r²SCAN+rVV10's own states, and needn't suit a method whose value is between others. None is given for a value whose free molecule isn't wholly among those atoms."}, "known_errors": ["This sort of step hasn't been checked against measurements. Where 17 of our saddles' energies from the gas were set against experiments, mostly for small molecules on silicon and metals, r²SCAN+rVV10 was off by 0.38 eV on average (70% of their mean size), and too low in 16. On the same structures the error was 0.30 eV (55%) in rev-vdW-DF2, 0.28 eV (51%) in RPBE.", "In 97 random steps of this kind, searched with one potential, a second search with twice the tries found a path more than 0.1 eV lower, or one with no barrier, in 16, where barriers averaged 0.9 eV. Three slower ones hadn't ended, and neither search can find a mechanism that wasn't among its routes.", "On our structures, mostly of non-metals, VASP's single points repeated 133 of r²SCAN+rVV10's barriers to 0.008 eV on average (1% of their mean size), and 159 reaction energies to 0.012 eV (1%). A finer k-mesh moved such values by under 0.01 eV on average (under 1%), and by 0.17 eV at most.", "Energies are electronic ones, extrapolated to no smearing, with no zero-point, thermal or entropy terms and no spin–orbit coupling. They hold for this slab and coverage, and the slab's size wasn't varied for this case."], "doubts": ["Some of these results are doubtful; see the notes after them."], "reacting_bonds": {"site_and_mechanism": "in place of an OH bonded to three Zn, with the acid's other oxygen binding", "bonds_to_form": ["H123–O106", "Zn92–O117"], "bonds_to_break": ["O119–H123"], "bonds_free_to_break_or_stay": ["Zn92–O106", "Zn94–O106", "Zn102–O106"]}, "outcome": "No barrier was found along this path. DFT followed it downhill to the reacted state. It starts 0.25 eV below the reactants apart, with the gas's nearest atom 2.4 Å from one of the surface's. The path's largest rise is from the path's end to the products apart.", "values": [{"quantity": "barrier from the path's start to its end"}, {"quantity": "largest rise"}, {"quantity": "reaction energy"}, {"quantity": "reaction energy to the lowest product found"}, {"quantity": "reaction energy before anything leaves"}, {"quantity": "desorption energy of what leaves"}], "states": {"about": "All of these are r²SCAN+rVV10's, unless a key names another method. An atom's number is its place in the cell, and a bonded neighbour is any atom within about 1.3 times the sum of the covalent radii, which at a saddle can be a mere contact. Energies count from the surface before the step, with any arriving gas far away. Stiff vibrations are the harmonic ones above 1300 cm⁻¹, of the atoms around the reacting bonds alone. A slab's gap and edges are those of the whole thin slab at its k-points, surface states and underside included, so they aren't the material's own. Where a molecule has no bound empty level, its LUMO is a state of its box. The dipole is the whole cell's, and is positive where its positive end is on top.", "in_order": [{"state": "the surface before the step", "is": "a minimum", "lengths_Å": {"Zn92–O106": 2.2, "Zn94–O106": 2.21, "Zn102–O106": 2.09}, "stiff_vibrations_per_cm": [3829, 3830, 3830], "bonded_neighbours_Å": {"Zn92": "O85 1.98, O83 2.05, O80 2.06, O106 2.20, O103 2.20", "Zn94": "O90 1.98, O80 2.05, O82 2.05, O105 2.20, O106 2.21", "Zn102": "O85 1.94, O90 1.94, O84 1.95, O106 2.09", "O106": "H112 0.96, Zn102 2.09, Zn92 2.20, Zn94 2.21"}, "bader_charges_e": {"Zn92": 1.34, "Zn94": 1.34, "Zn102": 1.29, "O106": -1.25}, "gap_eV": {"r²SCAN+rVV10": 1.57, "HSE06-D3(BJ)": 2.86}, "band_edges_from_the_vacuum_eV": {"r²SCAN+rVV10": {"highest_filled": -4.23, "lowest_empty": -2.67}, "HSE06-D3(BJ)": {"highest_filled": -4.99, "lowest_empty": -2.13}}, "dipole_e_Å": 0.35}, {"state": "the arriving gas", "is": "a molecule of CH₄SO₃", "lengths_Å": {"O119–H123": 0.97}, "stiff_vibrations_per_cm": [1356, 3767], "bonded_neighbours_Å": {"O117": "S116 1.42", "O119": "H123 0.97, S116 1.61", "H123": "O119 0.97"}, "bader_charges_e": {"O117": -1.37, "O119": -1.24, "H123": 0.62}, "homo_lumo_gap_eV": {"r²SCAN+rVV10": 7.47, "HSE06-D3(BJ)": 8.05}}, {"state": "the path's start", "is": "no minimum, but the point from which DFT's free relaxation began, as the potential's search placed it", "energy_eV": -0.25, "lengths_Å": {"H123–O106": 3.36, "Zn92–O117": 4.11, "O119–H123": 0.97, "Zn92–O106": 2.19, "Zn94–O106": 2.23, "Zn102–O106": 2.09}}, {"state": "the path's end", "is": "a minimum", "energy_eV": -2.95, "lengths_Å": {"H123–O106": 1.06, "Zn92–O117": 2.27, "O119–H123": 3.17, "Zn92–O106": 3.85, "Zn94–O106": 3.74, "Zn102–O106": 2.02}, "stiff_vibrations_per_cm": [1632, 2144, 3674, 3818, 3840], "bonded_neighbours_Å": {"Zn92": "O85 1.98, O83 1.99, O80 2.04, O103 2.21, O117 2.27", "Zn94": "O90 1.93, O82 1.97, O80 1.97, O119 2.10", "Zn102": "O84 1.92, O85 1.94, O90 1.96, O106 2.02", "O106": "H112 0.97, H123 1.06, Zn102 2.02", "O117": "S116 1.48, Zn92 2.27", "O119": "S116 1.47, Zn94 2.10", "H123": "O106 1.06"}, "bader_charges_e": {"Zn92": 1.34, "Zn94": 1.31, "Zn102": 1.3, "O106": -1.25, "O117": -1.41, "O119": -1.4, "H123": 0.65}, "gap_eV": {"r²SCAN+rVV10": 1.65, "HSE06-D3(BJ)": 2.96}, "dipole_e_Å": 0.11, "other_bonds_since_the_reactants": "Zn94–O119 and Zn98–O118 formed, and Zn91–O105, Zn94–O105 and Zn96–O108 parted"}, {"state": "the surface after the step", "is": "a minimum", "lengths_Å": {"Zn92–O117": 2.16}, "stiff_vibrations_per_cm": [3804, 3841], "bonded_neighbours_Å": {"Zn92": "O85 1.99, O83 1.99, O80 2.04, O117 2.16, O103 2.27", "Zn94": "O90 1.91, O80 1.96, O82 1.97, O119 2.08", "Zn102": "O84 1.95, O85 1.96, O90 1.98, O105 2.03", "O117": "S116 1.47, Zn92 2.16", "O119": "S116 1.47, Zn94 2.08"}, "bader_charges_e": {"Zn92": 1.34, "Zn94": 1.31, "Zn102": 1.3, "O117": -1.41, "O119": -1.4}, "gap_eV": {"r²SCAN+rVV10": 1.64, "HSE06-D3(BJ)": 2.95}, "band_edges_from_the_vacuum_eV": {"r²SCAN+rVV10": {"highest_filled": -4.46, "lowest_empty": -2.83}, "HSE06-D3(BJ)": {"highest_filled": -5.29, "lowest_empty": -2.34}}, "dipole_e_Å": 0.22, "other_bonds_since_the_reactants": "Zn94–O119, Zn98–O118 and Zn102–O105 formed, and Zn91–O105 and Zn94–O105 parted"}, {"state": "the leaving gas", "is": "a molecule of H₂O", "lengths_Å": {"H123–O106": 0.96}, "stiff_vibrations_per_cm": [1641, 3811, 3912], "bonded_neighbours_Å": {"O106": "H112 0.96, H123 0.96", "H123": "O106 0.96"}, "bader_charges_e": {"O106": -1.14, "H123": 0.57}, "homo_lumo_gap_eV": {"r²SCAN+rVV10": 7.22, "HSE06-D3(BJ)": 7.97}}]}, "structures": {"about": "Positions in Å of the reacting groups and the atoms that hold them, with the vacuum along +z. The slab is periodic in its plane, so two bonded atoms may be printed a cell apart. The minima and saddles are r²SCAN+rVV10's.", "the path's start": "O80 1.80 6.41 14.97; O82 1.80 3.19 14.97; O83 1.80 9.64 14.97; O84 -3.78 6.41 14.98; O85 -1.06 8.03 14.60; O90 -1.04 4.81 14.62; Zn92 0.67 8.02 15.57; Zn94 0.69 4.80 15.56; Zn98 3.72 6.41 15.31; Zn102 -1.87 6.42 15.33; O103 -0.31 9.63 16.70; O105 -0.29 3.17 16.71; O106 -0.30 6.43 16.72; H112 -0.41 6.64 17.65; C115 1.13 6.54 21.99; S116 1.67 7.06 20.39; O117 0.52 7.49 19.64; O118 2.82 7.90 20.54; O119 2.20 5.69 19.76; H120 0.31 5.84 21.88; H121 0.79 7.43 22.51; H122 1.98 6.09 22.50; H123 1.46 5.25 19.33", "the path's end": "O80 1.79 6.51 14.89; O82 1.78 3.07 14.95; O83 1.87 9.74 14.95; O84 -3.80 6.31 14.74; O85 -1.00 7.94 14.71; O90 -0.95 4.79 14.74; Zn92 0.79 8.17 15.53; Zn94 0.90 4.80 15.28; Zn98 3.73 6.50 15.49; Zn102 -1.96 6.37 15.31; O103 -0.30 9.72 16.66; O105 -2.04 3.62 17.34; O106 -1.94 6.13 17.32; H112 -1.07 6.45 17.62; C115 1.58 5.94 19.66; S116 1.65 6.14 17.91; O117 0.71 7.23 17.59; O118 3.03 6.48 17.58; O119 1.21 4.85 17.35; H120 0.55 5.69 19.93; H121 1.89 6.87 20.12; H122 2.25 5.13 19.93; H123 -1.96 5.08 17.42"}, "notes_on_the_results": {"doubts": ["The old group bridged, but at the path's end O117 has no bond to Zn94 and Zn102. "]}, "run_times": ["search for the step's paths with the learned potential PET-MAD and D3(BJ) (123 atoms): 3,291 s on 16 vCPUs (AMD EPYC).", "first guesses at the step's saddles with the learned potential PET-MAD and D3(BJ) (123 atoms): 756 s on 16 vCPUs (AMD EPYC).", "searches for saddles and their ends with a learned potential, and not DFT, 3 runs (123 atoms): 49 to 306 s each on one shared H100.", "turning groups about their bonds, with no energies: 2 s on 4 vCPUs (Intel Xeon).", "relaxations with a learned potential, and not DFT, 2 runs (120 to 123 atoms): 53 to 59 s each on one shared H100.", "checks of the proposed structures with the learned potential PET-MAD and D3(BJ), 2 runs (123 atoms): 22 to 198 s each on 8 vCPUs (AMD EPYC).", "r²SCAN+rVV10 relaxation in our DFT code, with the learned potential PET-MAD choosing the steps, 7 runs (114 to 120 atoms): 42 to 156 s each on 16 vCPUs (AMD EPYC).", "r²SCAN+rVV10 single point in our DFT code, with a search for lower electronic states, 9 runs (114 to 123 atoms): 48 to 176 s each on 16 vCPUs (AMD EPYC, Intel Xeon).", "r²SCAN+rVV10 relaxation of a molecule in our DFT code, with the learned potential PET-MAD choosing the steps, 2 runs (3 to 9 atoms): 19 to 24 s each on 8 vCPUs (AMD EPYC).", "r²SCAN+rVV10 single point of a molecule in our DFT code, with a search for lower electronic states, 2 runs (3 to 9 atoms): 15 to 28 s each on 8 vCPUs (AMD EPYC).", "r²SCAN+rVV10 search for saddles and their ends in our DFT code, with the learned potential PET-MAD choosing the steps (123 atoms): 254 s on 16 vCPUs (AMD EPYC).", "search for the lowest product with the learned potential PET-MAD and D3(BJ) (123 atoms): 329 s on 16 vCPUs (AMD EPYC).", "rev-vdW-DF2 single point in our DFT code, with a search for lower electronic states, 2 runs (114 to 120 atoms): 57 to 60 s each on 16 vCPUs (AMD EPYC).", "RPBE single point in our DFT code, with a search for lower electronic states, 2 runs (114 to 120 atoms): 37 to 47 s each on 16 vCPUs (AMD EPYC).", "HSE06-D3(BJ) single point in our DFT code, with a search for lower electronic states, 2 runs (114 to 120 atoms): 17 s each on one H200.", "ωB97M-V single point in our DFT code, with a search for lower electronic states, 2 runs (114 to 120 atoms): 22 to 24 s each on one H200.", "rev-vdW-DF2 single point of a molecule in our DFT code, with a search for lower electronic states, 2 runs (3 to 9 atoms): 11 to 15 s each on 8 vCPUs (AMD EPYC).", "RPBE single point of a molecule in our DFT code, with a search for lower electronic states, 2 runs (3 to 9 atoms): 6 to 9 s each on 8 vCPUs (AMD EPYC).", "HSE06-D3(BJ) single point of a molecule in our DFT code, with a search for lower electronic states, 2 runs (3 to 9 atoms): 10 to 21 s each on 8 vCPUs (AMD EPYC).", "ωB97M-V single point of a molecule in our DFT code, with a search for lower electronic states, 2 runs (3 to 9 atoms): 33 to 55 s each on 8 vCPUs (AMD EPYC).", "rev-vdW-DF2 single points on 2 structures in our DFT code, with a search for lower electronic states (123 atoms): 82 s on 16 vCPUs (AMD EPYC).", "RPBE single points on 2 structures in our DFT code, with a search for lower electronic states (123 atoms): 87 s on 16 vCPUs (Intel Xeon).", "HSE06-D3(BJ) single points on 2 structures in our DFT code, with a search for lower electronic states (123 atoms): 34 s on one H200.", "ωB97M-V single points on 2 structures in our DFT code, with a search for lower electronic states (123 atoms): 43 s on one H200.", "r²SCAN+rVV10 force constants by finite differences in our DFT code, 3 runs (114 to 123 atoms): 603 to 905 s each on 16 vCPUs (AMD EPYC).", "r²SCAN+rVV10 force constants by finite differences in our DFT code, 2 runs (3 to 9 atoms): 39 to 120 s each on 8 vCPUs (AMD EPYC, Intel Xeon)."]}